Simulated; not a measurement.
{"formula": "AgPtSbO6", "space_group": "P-31c", "property": "Mössbauer parameters", "of": {"nucleus": "121Sb"}, "method": {"name": "r²SCAN", "program": "dft", "known_error": "In our tests its isomer shifts missed 16 measured ones by 0.5 mm/s on average, and its quadrupole couplings missed 83 measured ones of various elements, three of them Sb's, by 10% in the median."}, "notes": ["The parameters are for atoms at rest. Velocities are for the γ ray of 37.13 keV. The coupling is eQVzz, for the ground level's tabulated quadrupole moment Q of −543 mb (Stone, IAEA, INDC(NDS)-0833, 2021).", "The hyperfine field rests on the calculated magnetic order, leaves out its orbital and dipolar parts, and isn't given as a value. At Sb in Pd₂MnSb it was 15% too large (Phys. Rev. C 13, OSTI 7362589).", "The isomer shift is against InSb, from the density at the nucleus by a straight line that is fitted to the measured shifts of 16 sites. In our tests that line put InSb itself at +0.47 mm/s, and not at zero. How well it ranks similar crystals hasn't been tested.", "Spin–orbit coupling is left out, which can move the gradients at and beside Pt and Sb. In our tests it moved some heavy elements' by next to nothing, and Bi's in Bi₂Se₃ by over half.", "The gradients are those of the magnetic state, whose order, uneven filling of the orbitals or slight distortion can give a site a gradient or an asymmetry that the structure's symmetry forbids.", "The remaining notes are on the crystal's structure and ground state.", "Without a U, r²SCAN can turn an insulating oxide or halide with moments into a metal.", "r²SCAN can give a metal moments that are too large, or that the real one lacks, and can choose the wrong order."], "values": {"sites": {"Sb": {"isomer_shift_mm_per_s": 6.41, "quadrupole_coupling_mm_per_s": -3.19, "Vzz_1e21_V_per_m2": 7.27, "asymmetry": 0, "Vzz_axis": "along c", "contact_hyperfine_field_T": null}}}, "structure": {"cell": {"a": 5.234, "c": 9.184}, "sites": [["Ag", "2b", 0, 0, 0], ["Pt", "2c", "1/3", "2/3", 0.25], ["Sb", "2d", "2/3", "1/3", 0.25], ["O", "12i", 0.003, 0.365, 0.1325]], "relaxed_in": "r²SCAN", "starting_structure": "a calculated one from the Alexandria database"}, "ground_state": {"method": "r²SCAN", "program": "dft", "energy_above_hull_meV_per_atom": 93, "magnetic_order": "antiferromagnetic"}, "notes_on_the_results": {"notes": ["At Sb the calculation gives a contact hyperfine field of zero.", "By Löwdin's projections, Sb's valence shell holds 1.06 s and 1.74 p electrons, of which the p orbital along the axis of Vzz holds 0.55 electrons, and the two across it 0.59 each on average. These counts move charge from anions to cations, so they compare only between sites with like neighbours, and to about 0.03 electron. In our tests an imbalance of under 0.2 electron followed the gradient poorly. In a few test crystals an s electron was worth about −19 mm/s of shift, and a p electron +1."]}, "run_times": {"this_property": ["r²SCAN single point with electric field gradients, 2 runs (18 atoms, spin-polarised): 53 s (600 k-points) and 88 s (1,008 k-points) on 16 vCPUs (AMD EPYC).", "r²SCAN single point (18 atoms, 600 k-points, spin-polarised): 58 s on 16 vCPUs (AMD EPYC).", "Together these used 53 vCPU-minutes."]}}